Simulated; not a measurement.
{"formula": "CaMg30TiO32", "space_group": "P4/mmm", "property": "Bader charges", "method": {"name": "r²SCAN+U (U = 1.4 eV on Ti), with Bader's analysis of the density", "program": "our DFT code", "known_error": "In our tests on over 100 crystals, our DFT code's and VASP's mean charges of an element differed by 0.01 e in the median, and by about 0.3 e at most, in perchlorates, where our DFT code's match a calculation with all the electrons."}, "notes": ["A Bader charge is not an oxidation state: in a salt it's usually smaller, and in an alloy it also counts how the atoms share the space.", "Our own script averages the atoms' charges, and gives any maximum of the density on a bond between two like atoms of a non-metal or metalloid to those atoms.", "The remaining notes are on the crystal's structure and ground state.", "In our tests on oxides, the gap in r²SCAN with a U missed measured ones by 0.5 eV on average, and was about as often too wide as too narrow.", "r²SCAN+U can choose the wrong magnetic order, or give one to a crystal that really has none."], "caution": "The crystal's structure or ground state is in some doubt; see the notes after the results.", "structure": {"cell": {"a": 8.468, "c": 8.489}, "sites": [["Ca", "1a", 0, 0, 0], ["Mg", "1b", 0, 0, 0.5], ["Mg", "1d", 0.5, 0.5, 0.5], ["Mg", "2e", 0, 0.5, 0.5], ["Mg", "2f", 0, 0.5, 0], ["Mg", "4j", 0.2509, 0.2509, 0], ["Mg", "4k", 0.2503, 0.2503, 0.5], ["Mg", "8s", 0.2532, 0, 0.2535], ["Mg", "8t", 0.2502, 0.5, 0.2517], ["Ti", "1c", 0.5, 0.5, 0], ["O", "2g", 0, 0, 0.2625], ["O", "2h", 0.5, 0.5, 0.261], ["O", "4i", 0, 0.5, 0.2527], ["O", "4l", 0.2621, 0, 0], ["O", "4m", 0.2517, 0, 0.5], ["O", "4n", 0.2469, 0.5, 0], ["O", "4o", 0.2488, 0.5, 0.5], ["O", "8r", 0.2499, 0.2499, 0.2496]], "relaxed_in": "r²SCAN+U (U = 1.4 eV on Ti)", "starting_structure": "a calculated one from the Materials Project"}, "values": {"mean_charges_e": {"Ca": 1.47, "Mg": 1.74, "Ti": 1.5, "O": -1.73}, "mean_basin_volumes_Å3": {"Ca": 9.8, "Mg": 4.5, "Ti": 9.6, "O": 14.2}}, "ground_state": {"method": "r²SCAN+U", "program": "our DFT code", "energy_above_hull_meV_per_atom": 32, "magnetic_order": "ferromagnetic", "kind_of_order_is_decided_in_this_method": false}, "notes_on_the_results": {"notes": ["The remaining notes are on the crystal's structure and ground state.", "The lowest calculated mixture of competing phases rests on the fitted energy of Ti, with which that metal's compounds are usually off by 0.1 eV for each of its atoms, and seldom by over 0.3. Alloys and other metal-rich compounds of Ti are left out in r²SCAN+U, and one of them might lower the mixture.", "The magnetic order is undecided, since the lowest states are too close to rank with confidence. The spins lie 8.5 Å or more apart and hardly couple, so they would be paramagnetic at all but the lowest temperatures."]}, "run_times": {"this_property": ["Our DFT code, r²SCAN+U single point with Bader charges (64 atoms, 96 k-points, spin-polarised): 2.1 min on 16 vCPUs (Intel Xeon)."]}}